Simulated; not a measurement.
{"formula": "AgMnPO4", "space_group": "P-1", "property": "orbital make-up of the electronic states", "method": {"name": "r²SCAN+U (U = 1.7 eV on Mn), with Löwdin's projections of the states", "program": "our DFT code", "known_error": "In our tests on eleven compounds of Cr to Ni, VASP's U, which acts on other orbitals than our DFT code's, gave the d states 1 to 9 points more of the valence edge, in one made the lowest empty state another band's, and moved the d states' centre up by up to 0.4 eV and the anion's p down by up to 0.6 in the five where those were compared, while another choice of orbitals often changes a share by 10 to 60% of itself."}, "notes": ["Our DFT code projects the states on free atoms' orbitals, made orthogonal by Löwdin's method, and our own script averages over energy, so counts and shares are approximate.", "A shell's centre is the mean energy of the middle 80% of its filled states, over all its element's atoms, and its marks are the means around their 10% and 90% points. Its count includes its share of the bonds, so a formally empty shell has one too.", "What a shell has below the lowest energy that is counted, as in the 2s bands of N, O and F, is left out, so its count can be short.", "Energies are from the valence-band top, and states are counted down to −12 eV. A shell may have gaps between its marks, so its centre is a mean and needn't be a level. Weight in a distant band can pull a mark far out, and the centre too.", "The U lowers the filled states of the shell that it acts on and raises the empty ones, so these figures depend on its size.", "The shares of the highest filled and the lowest empty state are means over any states that are degenerate with them. Those within 0.3 eV can differ, since a flatter band nearby can outweigh that state.", "The remaining notes are on the crystal's structure and ground state.", "In our tests on oxides, the gap in r²SCAN with a U missed measured ones by 0.5 eV on average, and was about as often too wide as too narrow.", "r²SCAN+U can choose the wrong magnetic order, or give one to a crystal that really has none."], "caution": "Some of these results are doubtful; see the notes after them.", "structure": {"cell": {"a": 5.73, "b": 6.645, "c": 9.69, "alpha": 74.33, "beta": 80.47, "gamma": 77.67}, "sites": [["Ag", "2i", 0.1748, 0.4772, 0.2587], ["Ag", "2i", 0.3066, 0.6247, 0.6224], ["Mn", "2i", 0.2182, 0.8313, 0.9286], ["Mn", "2i", 0.339, 0.9341, 0.288], ["P", "2i", 0.1865, 0.1503, 0.5881], ["P", "2i", 0.3113, 0.2907, 0.9632], ["O", "2i", 0.0742, 0.7365, 0.3764], ["O", "2i", 0.1301, 0.1627, 0.9421], ["O", "2i", 0.2193, 0.1229, 0.4343], ["O", "2i", 0.2275, 0.5272, 0.904], ["O", "2i", 0.2327, 0.9326, 0.6988], ["O", "2i", 0.3455, 0.2357, 0.1265], ["O", "2i", 0.372, 0.2807, 0.6036], ["O", "2i", 0.4343, 0.7825, 0.1112]], "relaxed_in": "r²SCAN+U (U = 1.7 eV on Mn)", "starting_structure": "a calculated one from the Materials Project"}, "values": {"filled_shells": {"Ag 4d": {"electrons_per_atom": 9.9, "centre_eV": -1.98, "lower_mark_eV": -3.6, "upper_mark_eV": -0.8}, "Mn 3d": {"electrons_per_atom": 5.2, "centre_eV": -2.37, "lower_mark_eV": -5.1, "upper_mark_eV": -0.6}, "P 3p": {"electrons_per_atom": 1.1, "centre_eV": -6.39, "lower_mark_eV": -7.2, "upper_mark_eV": -3.2}, "O 2p": {"electrons_per_atom": 5.1, "centre_eV": -4.21, "lower_mark_eV": -7.4, "upper_mark_eV": -1.3}}, "shares_within_0.3_eV_of_the_valence_band_top_percent": {"O 2p": 42, "Mn 3d": 32, "Ag 4d": 22, "P 3p": 1, "the rest": 4}, "shares_within_0.3_eV_of_the_conduction_band_bottom_percent": {"O 2p": 7, "Ag 4d": 6, "Mn 3d": 1, "the rest": 85}, "shares_of_the_highest_filled_state_percent": {"O 2p": 43, "Ag 4d": 39, "Mn 3d": 14, "the rest": 3}, "shares_of_the_lowest_empty_state_percent": {"Ag 4d": 7, "O 2p": 4, "Mn 3d": 1, "the rest": 87}}, "ground_state": {"method": "r²SCAN+U", "program": "our DFT code", "energy_above_hull_meV_per_atom": 0, "magnetic_order": "antiferromagnetic"}, "notes_on_the_results": {"notes": ["The rest of the states lies in shells that aren't named, such as most elements' outer s, or in no orbital, as between the atoms. At the conduction-band bottom it is so large that the named shells are a poor description. Most metals' empty p shells aren't projected on, so their neighbours' counts and shares take in part of that weight."]}, "run_times": {"this_property": ["Our DFT code, r²SCAN+U single point with density of states (56 atoms, 45 k-points, 300-point k-mesh for the density of states, spin-polarised): 11 min on 16 vCPUs (AMD EPYC)."]}}